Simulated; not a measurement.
{"formula": "MnInGaO4", "space_group": "Imma", "property": "magnetic ground state among collinear orders", "method": {"name": "r²SCAN+U (U = 1.7 eV on Mn)", "program": "dft", "known_error": "On oxides and halides with a U in our tests, it told rightly whether a magnet has a net moment or is an antiferromagnet in 158 of 184, missed measured ordered moments by 0.3 μB on average, and gave an order to 10 of 11 that really have none. Its competing phases and elements may have used any of our builds. Put on one zero, their energies agreed within 0.13 meV per atom in nine of ten, but about one magnetic run in fifty ended in another state."}, "notes": ["The moments are spins alone, and a site's is that within a sphere whose radius is about 0.4 of its atom's shortest bond.", "In our tests on oxides of divalent Mn or Ni, the gap in r²SCAN with a U was mostly too narrow, by up to 1.8 eV."], "caution": "Some of these results are doubtful; see the notes after them.", "structure": {"cell": {"a": 6.041, "b": 6.292, "c": 8.705}, "sites": [["Mn", "4c", 0.25, 0.25, 0.25], ["In", "4a", 0, 0, 0], ["Ga", "4e", 0, 0.25, 0.633], ["O", "8h", 0, -0.001, 0.2484], ["O", "8i", 0.2494, 0.25, 0.9986]], "relaxed_in": "r²SCAN+U (U = 1.7 eV on Mn)", "starting_structure": "a calculated one from the Alexandria database"}, "values": {"magnetic_order": "antiferromagnetic", "kind_of_order_is_decided_in_this_method": true, "net_moment_μB_per_formula_unit": 0.0, "site_moments_μB": {"Mn": [4.24, -4.24]}, "list_of_orders": [{"order": "the ground state's order (spins opposed in all of the Mn–Mn pairs at 3.03 Å, none at 5.36 Å and none at 6.28 Å)", "energy_meV_per_magnetic_atom": -27}, {"order": "spins opposed in all of the Mn–Mn pairs at 3.03 Å, half at 5.36 Å and all at 6.28 Å", "energy_meV_per_magnetic_atom": -25}, {"order": "spins opposed in all of the Mn–Mn pairs at 3.03 Å, all at 5.36 Å and none at 6.28 Å", "energy_meV_per_magnetic_atom": -22}, {"order": "spins opposed in half of the Mn–Mn pairs at 3.03 Å, half at 5.36 Å and all at 6.28 Å", "energy_meV_per_magnetic_atom": -16.5}, {"order": "parallel spins", "energy_meV_per_magnetic_atom": 0}]}, "ground_state": {"method": "r²SCAN+U", "program": "dft", "energy_above_hull_meV_per_atom": 52}, "notes_on_the_results": {"notes": ["By their coarse meshes of k-points, the list's energies can be several meV off.", "Spins are opposed in all of the Mn–Mn pairs at 3.02 Å. The spins form alternating (100) layers, 3.0 Å apart.", "This is the lowest state found from eight collinear starts. The list's distances and energies, per Mn, are from rougher runs with fewer k-points, on the structure relaxed from parallel spins. With the two compared states relaxed and with the full k-points, this state lies 28 meV per Mn below parallel spins. The list leaves out further states, from −14.6 up."]}}